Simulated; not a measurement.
{"formula": "FeMo2S4", "space_group": "C2/c", "property": "dielectric response", "method": {"name": "r²SCAN finite displacements for the vibrations and the Born charges, by forces and Berry phases, and HSE06 perturbation theory for the electronic permittivity, at 0 K, in its magnetic order and averaged over that order's domains", "program": "dft", "known_error": "In our tests of this method on magnetic insulators in which HSE06 gave a value, most of them with a U, the electronic permittivity was typically 5% from the measured one (12 crystals, whose mean errors reached 10%), and the static one typically 7% (15, many measured at room temperature, whose mean errors reached 21%)."}, "notes": ["Perturbation theory here doesn't take r²SCAN with spin, so the electronic permittivity is HSE06's, on the same structure.", "The indices and the reflectance, at normal incidence, hold well below the gap and above the vibrations, and the polarisability is by Clausius and Mossotti's relation. A single permittivity is a mean over directions, and the single index and the reflectance follow from the mean electronic permittivity. The principal indices are listed lowest first, and the birefringence is their spread.", "Tensors have x along a and y in the plane of a and b, and a Born tensor is that of the atom at its site's listed position, with a row for each direction of the field. An element's sites are numbered in the structure's order.", "The listed frequencies are harmonic, at Γ and transverse, with each degenerate set given once. Stability away from Γ wasn't calculated.", "The remaining notes are on the crystal's structure and ground state.", "r²SCAN's large moments can open a gap in a chalcogenide or pnictide of Fe, Co or Ni that is really a metal, as FeSe is, though a real gap may also be over twice as wide.", "r²SCAN can choose the wrong magnetic order, or give one to a crystal that really has none.", "r²SCAN puts the magnetic metals Cr, Fe and Co too low in energy beside many of their compounds, so this crystal's energy above the hull may be too high."], "caution": "Some of these results are doubtful; see the notes after them.", "structure": {"cell": {"a": 11.9, "b": 6.557, "c": 13.024, "beta": 114.92}, "sites": [["Fe", "8f", 0.241, 0.1232, 0.2496], ["Mo", "8f", 0.0897, 0.1512, 0.9923], ["Mo", "8f", 0.0985, 0.4009, 0.4939], ["S", "8f", 0.0177, 0.1283, 0.1344], ["S", "8f", 0.0387, 0.3807, 0.6466], ["S", "8f", 0.2348, 0.133, 0.8872], ["S", "8f", 0.2471, 0.3797, 0.3948]], "relaxed_in": "r²SCAN", "starting_structure": "a measured one from the Crystallography Open Database"}, "values": {"static_permittivity": 18.2, "electronic_permittivity": 14.0, "ionic_permittivity": 4.13, "refractive_index": 3.74, "principal_refractive_indices": [3.171, 3.686, 4.291], "birefringence": 1.12, "reflectance_below_the_gap": 0.335, "electronic_polarisability_Å3_per_formula_unit": 22.4, "static_permittivity_tensor": [[14.6, 0, 2.9], [0, 22.3, 0], [2.9, 0, 17.6]], "electronic_permittivity_tensor": [[12.9, 0, 1.4], [0, 18.4, 0], [1.4, 0, 10.7]], "born_charges_e": [{"site": "Fe", "mean": 2.78, "tensor": [[1.44, -0.16, 0.94], [0.01, 2.24, -0.31], [0.45, -0.21, 4.65]]}, {"site": "Mo1", "mean": -0.77, "tensor": [[-0.27, -0.38, -0.9], [-0.47, -1.18, -0.13], [-0.61, -0.33, -0.84]]}, {"site": "Mo2", "mean": 0.47, "tensor": [[0.91, -0.03, -0.13], [-0.15, 0.82, -0.27], [0.26, 0.02, -0.32]]}, {"site": "S1", "mean": 0.18, "tensor": [[0.13, 0.18, 0], [-0.01, 0.52, 0.07], [-0.14, 0.23, -0.11]]}, {"site": "S2", "mean": 0.07, "tensor": [[0.24, 0, -0.06], [0, 0.52, 0.22], [-0.1, 0.16, -0.56]]}, {"site": "S3", "mean": -1.19, "tensor": [[-1.14, 0.21, 0.24], [0.46, -1.27, -0.14], [0.1, 0.23, -1.15]]}, {"site": "S4", "mean": -1.54, "tensor": [[-1.3, 0.04, -0.1], [0.14, -1.64, -0.16], [0.04, 0.08, -1.67]]}], "infrared_active_frequencies_cm-1": [58, 75, 102, 112, 114, 122, 139, 152, 166, 167, 173, 181, 193, 218, 223, 239, 249, 259, 262, 277, 280, 289, 290, 320, 327, 327, 332, 342, 346, 350, 350, 354, 357, 374, 376, 401, 414, 441, 447], "permittivity_that_each_adds": [0.0, 0.0, 0.01, 0.08, 0.62, 0.2, 0.33, 0.05, 0.08, 0.6, 1.19, 0.02, 0.02, 0.18, 0.01, 0.25, 0.01, 0.01, 0.08, 0.0, 0.25, 0.02, 0.0, 0.02, 0.0, 0.0, 0.01, 0.0, 0.0, 0.0, 0.02, 0.0, 0.03, 0.0, 0.0, 0.0, 0.0, 0.01, 0.0], "other_optical_frequencies_cm-1": [102, 109, 114, 120, 145, 162, 163, 171, 172, 175, 177, 181, 189, 191, 221, 225, 238, 242, 255, 257, 273, 276, 282, 288, 307, 309, 313, 320, 330, 331, 333, 335, 345, 349, 360, 368, 369, 373, 398, 408, 434, 435], "highest_polar_longitudinal_frequency_cm-1": 447}, "ground_state": {"method": "r²SCAN", "program": "dft", "energy_above_hull_meV_per_atom": 69, "magnetic_order": "antiferromagnetic"}, "notes_on_the_results": {"notes": ["Of the 4.13 that the ions add to the mean permittivity, 1.19 comes from the vibration at 173 cm⁻¹ (kinetic energy 53% Fe, 31% Mo and 16% S), 0.62 from that at 114 cm⁻¹ (83% Fe and 12% Mo) and 0.60 from that at 167 cm⁻¹ (50% Mo, 25% S and 25% Fe). The polar vibrations' mean frequency, weighted by what each adds and taken over inverse squares, is 159 cm⁻¹.", "The lowest optical vibration's kinetic energy is 66% Mo and 34% S, and the highest one's 75% S and 24% Mo.", "Where the gap without exact exchange is narrow or closed, as it is here, HSE06's electronic permittivity can be far off.", "Whether it has a gap depends on its magnetic state, since it is a metal in at least one other that was tried.", "The structure's symmetry forbids piezoelectricity.", "For comparison, the crystal was relaxed again and calculated wholly in PBEsol, with a U of 3.5 eV on Fe and 4.38 eV on Mo. Its volume there is 6.5% larger. Its gap on the k-mesh is then 1.40 eV. That gives a mean electronic permittivity of 11.21 and a static one of 14.4, with the lowest vibration at 56 cm⁻¹. That relaxation, and any run in PBEsol with phonons or Berry phases, count in this record's times, but not in its values.", "The remaining notes are on the crystal's structure and ground state.", "The crystal's relaxation began in space group Cc with 28 atoms in the primitive cell, and ended within 0.03 Å of the higher symmetry of space group C2/c."]}, "run_times": {"this_property": ["r²SCAN finite-difference Γ-point phonons with their ground state (28 atoms, 100 k-points, spin-polarised): 2.2 h on 16 vCPUs (Intel Xeon).", "r²SCAN single point with Berry-phase polarisation, 85 runs (28 atoms, 6×6×6 k-mesh, spin-polarised): 2.8 to 12 min each on 16 vCPUs, summing to 8.8 h.", "HSE06 single point (28 atoms, 25 k-points, spin-polarised): 6.4 min on 16 vCPUs (Intel Xeon).", "HSE06 DFPT permittivity and Born charges with their ground state (28 atoms, 25 k-points, further k-points of its own for the field's response, spin-polarised): 91 min on 32 vCPUs (Intel Xeon).", "PBEsol+U single point, 2 runs (28 atoms, 24 k-points, spin-polarised): 79 to 82 s each on 4 vCPUs (Intel Xeon).", "PBEsol+U search for the lowest filling of the orbitals (28 atoms, 9 k-points, spin-polarised, light settings): 6.2 min on 4 vCPUs (Intel Xeon).", "PBEsol+U relaxation, 3 runs (28 atoms, spin-polarised): from 60 s (24 k-points, 5 steps) to 94 s (81 k-points, 2 steps) on 16 vCPUs (Intel Xeon), summing to 3.6 min.", "PBEsol+U single point with band energies, 3 runs (28 atoms, 81 k-points, spin-polarised): from 71 s (bands at 56 k-points) to 1.8 min (bands at 30 k-points) on 16 vCPUs, summing to 4.4 min.", "PBEsol+U DFPT Γ-point phonons, permittivity and Born charges with their ground state (28 atoms, 64 k-points, 400-point k-mesh for the field's response in a reduced basis, spin-polarised): 4.3 h on 32 vCPUs (Intel Xeon).", "Together these used 366 vCPU-hours."]}}